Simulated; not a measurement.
{"formula": "Y3Mg2Pd2", "space_group": "Cmmm", "property": "magnetic moments under pressure", "method": {"name": "r²SCAN, from cells of slightly less and more volume with the shape and atoms relaxed, at 0 K", "program": "dft", "known_error": "In our tests of r²SCAN on three strongly magnetic metals, the net moment's fall with pressure was within 12% of the measured one in two of them, but three times too small in YFe₂, and in 29 crystals whose d ln m/d ln V was 1 or more, another meta-GGA found no magnetic order in half, and typically differed by a factor of two in the rest."}, "caution": "The crystal's structure or ground state is in some doubt; see the notes after the results.", "structure": {"cell": {"a": 4.166, "b": 22.255, "c": 3.692}, "sites": [["Y", "2a", 0, 0, 0], ["Y", "4i", 0, 0.1747, 0], ["Mg", "4j", 0, 0.4159, 0.5], ["Pd", "4j", 0, 0.29, 0.5]], "relaxed_in": "r²SCAN", "starting_structure": "a calculated one from the Alexandria database"}, "values": {"log_moment_slope_with_log_volume": 1.77, "hydrostatic_bulk_modulus_GPa": 57.4}, "ground_state": {"method": "r²SCAN", "program": "dft", "energy_above_hull_meV_per_atom": 60, "magnetic_order": "ferromagnetic", "kind_of_order_is_decided_in_this_method": false}, "notes_on_the_results": {"notes": ["With 2% less and more volume (steps of 0.02 in ln V), and the shape and atoms relaxed, in the same magnetic order, the pressure changes by +1.19 and −1.10 GPa, which is a bulk modulus of 57.4 GPa. Each 1% of volume changes a by 0.16%, b by 0.46% and c by 0.38%.", "The integral of the spin density's size, which is 0.08 μB per atom, changes by −3.58% when squeezed and by +3.52% when stretched, so d ln m/d ln V is 1.77. The net moment changes by −0.007 and +0.009 μB per formula unit.", "The remaining notes are on the crystal's structure and ground state.", "The magnetic order is undecided, since a rougher run with opposed spins, which are slight within the atomic spheres, ended near or below parallel spins and wasn't followed up. DFT often gives a metal weak moments that the real one lacks, so this one's may not be real."]}, "run_times": {"this_property": ["r²SCAN relaxation in a fixed cell, 6 runs (7 atoms, 560 k-points, spin-polarised): from 26 s (1 step) to 79 s (4 steps) on 16 vCPUs (Intel Xeon), summing to 4.7 min."]}}